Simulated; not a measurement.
{"formula": "Cu2Co(AsO4)2", "space_group": "P-1", "property": "relaxed structure and formation energy", "method": {"name": "r²SCAN+U (U = 3 eV on Cu and 2.3 eV on Co)", "program": "dft", "known_error": "On oxides, oxysalts and halides of mono- and divalent Cu in our tests, each left out of the fit of its elements' energies, it missed measured formation enthalpies by 0.02 eV per atom on average. Its competing phases and elements may have used one too. Put on one zero, their energies agreed within 0.13 meV per atom in nine of ten, but about one magnetic run in fifty ended in another state."}, "notes": ["The hull is built from a list of measured and predicted phases of these elements, in the same method. Most of those were relaxed by a learned potential and then loosely by DFT, which in a few left the potential's cell as it was.", "The energies of the metals with a U, and of O₂, F₂ and Cl₂, each have a shift that is fitted to measured formation enthalpies.", "A label such as O1 counts that element's sites, in the structure's order.", "The formation energy is relative to Cu's fitted energy, Co's fitted energy, black As (not its usual form) and O₂'s fitted energy.", "Our list of phases has no other structure of this formula, so none was compared.", "Its gap is called direct or indirect in the zone of the magnetic cell, which is twice as large as the crystal's primitive cell and folds its bands.", "In our tests on ten oxides and oxychlorides of divalent Cu, the gap in r²SCAN with a U missed measured ones by 0.4 eV on average, and was from 1.0 too narrow to 0.4 too wide.", "r²SCAN+U can choose the wrong magnetic order, or give one to a crystal that really has none.", "Where Cu is beyond divalent, the gap and the moments can be false: r²SCAN with a U gave both to LaCuO₃, whose films are paramagnetic metals (Wang et al., arXiv:2504.07369, 2025)."], "caution": "Some of these results are doubtful; see the notes after them.", "values": {"formation_energy_eV_per_atom": -1.234, "energy_above_hull_meV_per_atom": 30, "band_gap_eV": 1.88, "gap_is_direct": false, "least_direct_gap_eV": 2.0, "density_g_per_cm3": 5.0, "volume_Å3_per_atom": 11.86, "magnetic_order": "antiferromagnetic", "kind_of_order_is_decided_in_this_method": true, "net_moment_μB_per_formula_unit": 0.0, "dimensions_of_bonding": 3, "is_polar": false, "nearest_neighbours_Å": {"As–O": 1.66, "Cu–O": 1.93, "Co–O": 1.98}, "neighbours": {"Cu": "5 O at 1.93 to 2.28 Å", "Co": "4 O (2 at 1.98 and 2 at 2.05 Å) [CoO₄ square]", "As": "4 O (1 at 1.66, 1 at 1.69 and 2 at 1.72 Å) [AsO₄ tetrahedron, angles 100 to 113°]", "O1": "1 As at 1.66 Å and 1 Cu at 1.97 Å (As–O–Cu 120°)", "O2": "1 As at 1.72 Å, 1 Cu at 1.93 Å and 1 Co at 1.98 Å", "O3": "1 As at 1.69 Å, 1 Co at 2.05 Å and 1 Cu at 2.28 Å", "O4": "1 As at 1.72 Å and 2 Cu at 1.94 and 2.04 Å"}, "shortest_distances_of_other_pairs_Å": {"Cu–Cu": 3.02, "Cu–Co": 3.26}, "lowest_mixture_of_other_formulas": [{"formula": "Cu3(AsO4)2", "space_group": "P2_1/c", "share_of_atoms": 0.667, "formation_energy_eV_per_atom": -1.177, "structure_is_from": "the Materials Project"}, {"formula": "Co3(AsO4)2", "space_group": "P2_1/c", "share_of_atoms": 0.333, "formation_energy_eV_per_atom": -1.437, "structure_is_from": "the Materials Project"}], "energy_above_that_mixture_meV_per_atom": 30}, "structure": {"cell": {"a": 5.115, "b": 5.421, "c": 6.342, "alpha": 71.51, "beta": 86.19, "gamma": 67.83}, "sites": [["Cu", "2i", 0.2753, 0.2148, 0.3222], ["Co", "1a", 0, 0, 0], ["As", "2i", 0.3583, 0.363, 0.778], ["O", "2i", 0.1354, 0.6879, 0.6494], ["O", "2i", 0.2298, 0.2147, 0.0219], ["O", "2i", 0.3194, 0.6388, 0.176], ["O", "2i", 0.3706, 0.1396, 0.6332]], "relaxed_in": "r²SCAN+U (U = 3 eV on Cu and 2.3 eV on Co)", "before_relaxation": {"source": "a calculated one from the Open Quantum Materials Database", "space_group": "P-1", "cell": {"a": 5.055, "b": 5.411, "c": 6.324, "alpha": 69.83, "beta": 84.29, "gamma": 67.95}, "sites": [["Cu", "2i", 0.2697, 0.2081, 0.3314], ["Co", "1a", 0, 0, 0], ["As", "2i", 0.3615, 0.362, 0.7775], ["O", "2i", 0.1413, 0.6922, 0.6308], ["O", "2i", 0.2194, 0.2159, 0.0312], ["O", "2i", 0.3119, 0.6352, 0.176], ["O", "2i", 0.3641, 0.1255, 0.6444]]}}, "notes_on_the_results": {"notes": ["DFT reaches this structure both by itself and after a learned potential has taken the relaxation's first steps. No distortion of lower symmetry was looked for, except any that an order of spins or orbitals brings, so the crystal may be unstable against one.", "Occupations of the d shells' natural orbitals, out of 1 for each spin, with U = 2.3 eV on Co and 3 eV on Cu: Cu, majority 1.00 × 2, 0.99 × 3 and minority 1.00 × 2, 0.99 × 2, 0.29; Co, majority 1.00 × 3, 0.99, 0.98 and minority 1.00, 0.99, 0.17, 0.05, 0.03.", "The electrons with a U may settle in several states, and this is the lowest that a search found in this cell."]}, "run_times": {"relaxation_and_ground_state": ["The learned potential PET-OMat, first guess at the structure, which DFT may not use (13 atoms): 11 s on 4 vCPUs (AMD EPYC).", "r²SCAN+U single point, 10 runs (13 atoms): from 15 s (75 k-points, light settings) to 39 s (75 k-points, spin-polarised) on 4 vCPUs (AMD EPYC), summing to 4.9 min.", "r²SCAN+U single point, 16 runs (spin-polarised): from 9 s (26 atoms, 24 k-points, light settings) to 81 s (26 atoms, 160 k-points) on 16 vCPUs (AMD EPYC), summing to 5.6 min.", "r²SCAN+U search for the lowest filling of the orbitals, 3 runs (spin-polarised, light settings): from 63 s (26 atoms, 12 k-points) to 1.7 min (13 atoms, 18 k-points) on 4 vCPUs (AMD EPYC), summing to 4.0 min.", "r²SCAN+U relaxation, 3 runs (spin-polarised): from 18 s (13 atoms, 48 k-points, 6 steps) to 35 s (26 atoms, 32 k-points, 7 steps) on 16 vCPUs (AMD EPYC), summing to 79 s.", "r²SCAN+U single point with band energies, 2 runs (26 atoms, 160 k-points, spin-polarised): 61 s (bands at 44 k-points) and 72 s (bands at 130 k-points) on 16 vCPUs (AMD EPYC).", "Together these used 3.0 vCPU-hours."]}}